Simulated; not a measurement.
{"formula": "BaSr2As2", "space_group": "P-3m1", "property": "point defect", "of": {"defect": "interstitial H"}, "method": {"name": "HSE06 supercell at one k-point, with the atoms held where r²SCAN+rVV10 left them after a search in PBEsol, and corrected for its size", "program": "VASP 6.6.1, with our DFT code for the band gap and the permittivities, and pydefect 0.10.1 for the correction", "known_error": "Hydrogen's levels were 0.09 eV from measured ones on average in eight semiconductors."}, "notes": ["Charges from +1 to −1 were calculated, in a supercell of 50 atoms whose images lie 11.9 Å apart. There, at one mean-value k-point, away from Γ, VASP relaxed ten defect structures with PBEsol, and then, with r²SCAN+rVV10, the best at each charge that the defect held. A relaxation stops, often at its first step in the second functional, once it is predicted to gain under 4 meV more in the first or 8 meV in the second, and that gain is counted. One that runs out of steps may have up to 50 meV left. The size correction (after Kumagai and Oba) uses a static permittivity of 13.6 to 15.8 by axis.", "Only its likeliest places were calculated, so a lower one may have been missed. Only the nearest neighbours are listed, so longer bonds may be left out.", "The remaining notes are on the crystal's structure and ground state.", "The gap in r²SCAN+rVV10 is typically 20 to 30% too narrow, by our tests."], "values": {"host_band_gap_eV": 2.02, "stable_charges": [1, -1], "transition_levels": [{"charges": "+1/-1", "above_valence_band_eV": 1.1, "below_conduction_band_eV": 0.92}]}, "structure": {"cell": {"a": 5.116, "c": 7.905}, "sites": [["Ba", "1a", 0, 0, 0], ["Sr", "2d", "1/3", "2/3", 0.3496], ["As", "2d", "1/3", "2/3", 0.7591]], "relaxed_in": "r²SCAN+rVV10", "starting_structure": "a calculated one from the Alexandria database"}, "ground_state": {"method": "r²SCAN+rVV10", "program": "our DFT code", "energy_above_hull_meV_per_atom": 2, "magnetic_order": "none"}, "notes_on_the_results": {"notes": ["VASP then ran HSE06 on four of the defect's structures and on the perfect cell, with the atoms held. Those are the states that were stable in r²SCAN or might become so, and the hybrid hasn't tested any other charge. The valence-band top is the perfect cell's highest level, moved by r²SCAN's step from its k-point to the true top, and the gap of 2.0 eV is HSE06's by our DFT code.", "As the Fermi level rises through the gap, the defect's charge goes from +1 to −1. (+1/−1) lies 1.10 eV above the valence-band top and 0.92 eV below the conduction-band bottom. It takes more than one electron at once (negative U), and there the charge 0 lies 0.52 eV higher.", "Counting from the valence-band top, the study from r²SCAN+rVV10's energies, in the same gap, has (+1/−1) at 1.01 eV.", "At a charge of +1, it has 1 As at 1.56 Å. At a charge of −1, it has 6 Sr at 2.96 to 3.05 Å."]}, "run_times": {"this_property": ["Our DFT code, r²SCAN single point, 2 runs (5 atoms): 7 s (75 k-points) and 9 s (288 k-points) on 4 vCPUs (AMD EPYC).", "Our DFT code, r²SCAN single point with band energies, 4 runs (5 atoms, 75 k-points): from 8 s (bands at 21 k-points) to 12 s (bands at 61 k-points) on 4 vCPUs (AMD EPYC), summing to 38 s.", "Our DFT code, HSE06 single point with band energies (5 atoms, 75 k-points, bands at 3 k-points): 32 s on 16 vCPUs (AMD EPYC).", "Our DFT code, r²SCAN single point with band energies (5 atoms, 144 k-points, bands at 4 k-points): 6 s on 4 vCPUs (AMD EPYC).", "Our DFT code, r²SCAN DFPT Γ-point phonons, permittivity and Born charges with their ground state (5 atoms, 108 k-points, further k-points of its own for the field's response): 24 s on 16 vCPUs (AMD EPYC).", "pydefect, finite-size charge corrections, 22 runs: 2 to 5 s each on 4 vCPUs, summing to 55 s.", "Its runs, timed or not, include those on the perfect crystal, and the semilocal search for the defect's structures."]}}